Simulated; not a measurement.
{"formula": "PaOTeBr", "space_group": "R3m", "property": "refractive index and optical absorption", "method": {"name": "r²SCAN+rVV10 by independent particles, moved to HSE06's gap, without excitons, local fields, phonons or spin–orbit coupling", "program": "dft", "known_error": "In our tests on 54 crystals with direct gaps over 1.2 eV, it missed the refractive index measured below the gap by 3% on average, while Abbe numbers were about a quarter too high, and absorption near the edge was often only half the measured."}, "notes": ["The onsets share the error of HSE06's gap. In our three tests on gaps that end in an empty f level, HSE06 without spin–orbit coupling lay 0 to 1.1 eV above the measured optical gap.", "The remaining notes are on the crystal's structure and ground state.", "Few compounds of Pa have been made, so a missing competing phase is likelier than usual.", "The ground state's two gaps alone don't show whether spin–orbit coupling has inverted the bands.", "Where empty 5f levels set the gap, that in r²SCAN+rVV10 can be far narrower than a hybrid functional's, and we haven't tested it against measurement.", "With spin–orbit coupling a gap in r²SCAN+rVV10 is usually too narrow, unless the bands are inverted, so it needn't be nearer the real one than the gap without."], "caution": "Some of these results are doubtful; see the notes after them.", "structure": {"cell": {"a": 3.882, "c": 22.617}, "sites": [["Pa", "3a", 0, 0, 0], ["O", "3a", 0, 0, 0.3269], ["Te", "3a", 0, 0, 0.7615], ["Br", "3a", 0, 0, 0.5712]], "relaxed_in": "r²SCAN+rVV10", "starting_structure": "a calculated one from the Alexandria database"}, "values": {"refractive_index_at_long_wavelengths": 3.32, "electronic_permittivity": 11.0, "refractive_index_at_589_nm": 3.42, "refractive_index_at_589_nm_by_polarisation": {"across c": 3.26, "along c": 3.76}, "birefringence_at_long_wavelengths": 0.379, "birefringence_at_589_nm": 0.506, "abbe_number": null, "onset_of_direct_absorption_at_1_per_μm_eV": 0.9, "onset_above_band_gap_eV": 0.06, "onset_of_direct_absorption_at_10_per_μm_eV": 1.3, "direct_absorption_at_589_nm_per_μm": 39, "efficiency_of_an_ideal_solar_cell_0.5_μm_thick_by_direct_absorption_percent": 26.4}, "ground_state": {"method": "r²SCAN+rVV10", "program": "dft", "energy_above_hull_meV_per_atom": 11, "magnetic_order": "none"}, "notes_on_the_results": {"notes": ["Every transition is moved up by 0.35 eV, which makes the least direct gap 0.84 eV, as in HSE06. That is also its band gap.", "The transition across r²SCAN+rVV10's least direct gap, at Γ, is forbidden or nearly so: its Kane energy 2|p|²/m is under 0.01 eV. The first transition at that point whose mean Kane energy is 1 eV or more lies 2.65 eV higher.", "The polarisations' onsets lie close together: their spread, from where one reaches 1 per μm to where all do, is 0.03 eV.", "Up to 8 eV, the mean ε₂, smoothed by 0.1 eV, has peaks of 11 at 2.1 eV, 4.8 at 4.6 eV, 5.9 at 5.3 eV and 7.2 at 7.4 eV.", "Light of 589 nm lies above the direct gap, so the index there is the real part of a complex one, which we haven't tested and which can change fast with the wavelength. The mean index doesn't rise from 656 nm to 486, where it is 3.48 and 2.62, so it has no Abbe number.", "Sunlight (AM1.5G) offers 52.5 mA/cm² above the band gap of 0.84 eV, of which a film 500 nm thick on a mirror, with no reflection at its front, absorbs 51.6. With only the radiative loss of a perfect absorber with that gap, a film's efficiency would be 26.4%.", "Local fields would lower the index and the absorption most for light polarised perpendicular to its layers. In our tests on four layered semiconductors, that index less the one within the layers was 0.2 to 0.6 too high, so a large birefringence may be half the real one, and a small one many times too small or of the wrong sign. If p, d or f levels of Pa and Te form a band edge, spin–orbit coupling mixes them, which can brighten a weak or forbidden transition, though not one that parity forbids. r²SCAN+rVV10 misplaces the f levels of Pa, so the transitions from or to them are unreliable.", "Spin–orbit coupling may invert these bands, which would make this spectrum's edge false."]}, "run_times": {"this_property": ["HSE06 single point with band energies (4 atoms, 196 k-points, bands at 4 k-points): 42 s on 16 vCPUs (Intel Xeon).", "HSE06 single point (4 atoms, 196 k-points): 58 s on 16 vCPUs (Intel Xeon).", "r²SCAN+rVV10 single point with independent-particle optics (4 atoms, 432 k-points, 52 bands, k·p interpolation between the k-points): 42 s on 4 vCPUs (Intel Xeon).", "r²SCAN+rVV10 single point with independent-particle optics (4 atoms, 432 k-points, 1 k-point for the optics, 18 empty bands): 33 s on 4 vCPUs (Intel Xeon).", "Together these used 32 vCPU-minutes."]}}